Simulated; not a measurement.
{"formula": "NaLi2VS4", "space_group": "I-42m", "property": "relaxed structure and formation energy", "method": {"name": "r²SCAN", "program": "dft", "known_error": "On compounds other than oxides and halides in our tests, it missed measured formation enthalpies by 0.06 eV per atom and volumes by 1.6% on average. Its competing phases and elements may have used any of our builds. Put on one zero, their energies agreed within 0.13 meV per atom in nine of ten, but about one magnetic run in fifty ended in another state."}, "notes": ["A learned potential took the relaxation's first steps, and DFT finished it. No distortion of lower symmetry was looked for, except any that an order of spins or orbitals brings, so the crystal may be unstable against one.", "The hull is built from a list of measured and predicted phases of these elements, in the same method. Most of those were relaxed by a learned potential and then loosely by DFT, which in a few left the potential's cell as it was.", "In our tests the cohesive energies of 22 transition metals missed by 0.4 eV per atom on average, and a compound carries its elements' errors in proportion.", "The formation energy is relative to bcc Na, bcc Li, bcc V and orthorhombic S₈.", "Our list of phases has no other structure of this formula, so none was compared.", "The gap in r²SCAN is typically 20 to 30% too narrow, by our tests."], "values": {"formation_energy_eV_per_atom": -1.235, "energy_above_hull_meV_per_atom": 21, "cohesive_energy_eV_per_atom": 3.83, "band_gap_eV": 1.68, "gap_is_direct": false, "least_direct_gap_eV": 1.92, "density_g_per_cm3": 2.05, "volume_Å3_per_atom": 21.85, "magnetic_order": "none", "dimensions_of_bonding": 3, "is_polar": false, "nearest_neighbours_Å": {"V–S": 2.15, "Li–S": 2.46, "Na–S": 2.81}, "neighbours": {"Na": "4 S at 2.81 Å [NaS₄, with angles of 101 and 128°]", "Li": "4 S at 2.46 Å [LiS₄ tetrahedron, angles 102 to 125°]", "V": "4 S at 2.15 Å [VS₄ tetrahedron]", "S": "1 V at 2.15 Å, 2 Li at 2.46 Å and 1 Na at 2.81 Å"}, "shortest_distances_of_other_pairs_Å": {"Na–Li": 3.85, "Li–V": 3.85}, "lowest_mixture_of_other_formulas": [{"formula": "Li3VS4", "space_group": "P-43m", "share_of_atoms": 0.667, "formation_energy_eV_per_atom": -1.26, "structure_is_from": "the Materials Project"}, {"formula": "Na3VS4", "space_group": "P-42_1c", "share_of_atoms": 0.333, "formation_energy_eV_per_atom": -1.249, "structure_is_from": "the Materials Project"}], "energy_above_that_mixture_meV_per_atom": 21}, "structure": {"cell": {"a": 6.065, "c": 9.504}, "sites": [["Na", "2a", 0, 0, 0], ["Li", "4d", 0, 0.5, 0.25], ["V", "2b", 0, 0, 0.5], ["S", "8i", 0.2055, 0.2055, 0.3703]], "relaxed_in": "r²SCAN", "before_relaxation": {"source": "a calculated one from the Alexandria database", "space_group": "I-42m", "cell": {"a": 6.063, "c": 9.745}, "sites": [["Na", "2a", 0, 0, 0], ["Li", "4d", 0, 0.5, 0.25], ["V", "2b", 0, 0, 0.5], ["S", "8i", 0.206, 0.206, 0.3716]]}}, "notes_on_the_results": {"notes": ["Through its 4 S, Na shares corners with 8 Li and 4 V. Through its 4 S, Li shares corners with 4 Na, 4 Li (Li–S–Li 121°) and 4 V. Through its 4 S, V shares corners with 4 Na and 8 Li.", "No moments survive from a start with parallel spins.", "The band gap is indirect, from the zone-boundary point k = (0.5, 0.5, 0) to the zone-boundary point k = (0, 0, 1). The least direct gap lies at a point near k = (0.14, 0, 1). Here k is in the reciprocal axes of the conventional cell."]}, "run_times": {"relaxation_and_ground_state": ["The learned potential PET-OMat, first guess at the structure, which DFT may not use (8 atoms): 8 s on 4 vCPUs (AMD EPYC).", "r²SCAN single point, 2 runs (8 atoms): 11 s (6×6×6 k-mesh) and 13 s (75 k-points, spin-polarised) on 4 vCPUs (Intel Xeon).", "r²SCAN relaxation (8 atoms, 75 k-points, 6 steps): 14 s on 4 vCPUs (Intel Xeon).", "r²SCAN single point with band energies, 2 runs (8 atoms, 75 k-points): 9 s (bands at 27 k-points) and 16 s (bands at 59 k-points) on 4 vCPUs (Intel Xeon).", "Together these used 4.7 vCPU-minutes."]}}